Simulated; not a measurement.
{"formula": "Ca4NH5", "space_group": "Immm", "property": "electric field gradients and quadrupole couplings", "method": {"name": "r²SCAN", "program": "dft", "known_error": "In our tests on 74 crystals, 83 quadrupole couplings of various elements lay typically 10% from the measured ones, and within 25% four times in five, though small ones can be far off."}, "notes": ["The gradients are for atoms at rest. Vzz is the tensor's principal value of largest size. A coupling is the size of eQVzz/h, for the isotope's tabulated quadrupole moment Q (Stone, IAEA, INDC(NDS)-0833, 2021). A site's number counts its element's sites in the structure's order.", "Our tests had no ²H, and no ¹⁴N in a molecule. Where water or a CH₃, NH₃ or NH₄ group turns, a measured coupling is an average, and can be far smaller.", "The remaining notes are on the crystal's structure and ground state.", "The gap in r²SCAN is typically 20 to 30% too narrow, by our tests."], "structure": {"cell": {"a": 3.588, "b": 6.529, "c": 12.838}, "sites": [["Ca", "4g", 0, 0.2583, 0], ["Ca", "4i", 0, 0, 0.3065], ["N", "2c", 0.5, 0.5, 0], ["H", "2b", 0, 0.5, 0.5], ["H", "8l", 0, 0.2703, 0.1774]], "relaxed_in": "r²SCAN", "starting_structure": "a calculated one from the Alexandria database"}, "values": {"sites": {"Ca1": {"Vzz_1e21_V_per_m2": -3.09, "asymmetry": 0.22, "isotope": "43Ca", "quadrupole_coupling_size_MHz": 3.05, "highest_NQR_line_MHz": 0.651}, "Ca2": {"Vzz_1e21_V_per_m2": -1.06, "asymmetry": 0.42, "isotope": "43Ca", "quadrupole_coupling_size_MHz": 1.04, "highest_NQR_line_MHz": 0.219}, "N": {"Vzz_1e21_V_per_m2": 1.75, "asymmetry": 0.11, "Vzz_axis": "along c (towards a neighbouring Ca)", "isotope": "14N", "quadrupole_coupling_size_MHz": 0.867, "highest_NQR_line_MHz": 0.675}, "H1": {"Vzz_1e21_V_per_m2": -0.25, "asymmetry": 0.37, "isotope": "2H", "quadrupole_coupling_size_MHz": 0.017, "highest_NQR_line_MHz": 0.014}, "H2": {"Vzz_1e21_V_per_m2": 0.075, "asymmetry": 0.23, "isotope": "2H", "quadrupole_coupling_size_MHz": 0.0052, "highest_NQR_line_MHz": 0.0042}}}, "ground_state": {"method": "r²SCAN", "program": "dft", "energy_above_hull_meV_per_atom": 52, "magnetic_order": "none"}, "notes_on_the_results": {"notes": ["By Löwdin's projections, N's p orbital along the axis of Vzz holds 1.41 electrons, and the two across it 1.47 each on average. These counts move charge from anions to cations, so they compare only between sites with like neighbours, and to about 0.03 electron. In our tests an imbalance of under 0.2 electron followed the gradient poorly."]}, "run_times": {"this_property": ["r²SCAN single point with electric field gradients (10 atoms, 288 k-points): 15 s on 4 vCPUs (Intel Xeon).", "r²SCAN single point (10 atoms, 288 k-points): 17 s on 4 vCPUs (Intel Xeon).", "Together these used 2.1 vCPU-minutes."]}}